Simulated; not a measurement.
{"conductor": "Au (fcc)", "grain_boundary": "asymmetric 33.6° boundary (-2 -13 5)/(-3 -3 2) (Σ33)", "series": ["Asymmetric high-angle grain boundaries in Au (fcc)", "The asymmetric 33.6° boundary (-2 -13 5)/(-3 -3 2) (Σ33) in cubic conductors"], "method_of_the_energies": "Plane-wave PAW DFT in our DFT code, at 0 K, without vibrations or spin–orbit coupling. The periodic cell has 203 atoms, and two boundaries about 15 Å apart, which an inversion makes alike. r²SCAN relaxed its atoms (to 0.015 eV/Å, on a coarser mesh, and without the program's test for saddles) and its third vector. The energies are single points on a mesh of 80 k-points in the whole zone, in 2 layers along the normal, with a Gaussian smearing of 0.15 eV extrapolated to none, and with the search for lower electronic states on. Those in PBEsol and RPBE are on r²SCAN's structures, scaled evenly to each method's own bulk volume. The plane waves fade out smoothly around 450 eV in r²SCAN, 450 eV in PBEsol and 450 eV in RPBE. The boundary's energy is the excess over the perfect crystal, on the same k-points in the plane, so that much of their error cancels.", "method_of_the_resistance": "Landauer transmission at zero bias between two semi-infinite perfect crystals, from plane-wave PAW DFT in our DFT code, in r²SCAN, PBEsol, LAK (the meta-GGA of Lebeda, Aschebrock and Kümmel) and PBEsol+SOC (with spin–orbit coupling), all on one structure. The junction's potential comes from a slab of 307 atoms, with about 15 Å or more of each crystal, k-points that span 38 Å or more, a Gaussian smearing of 0.1 eV and no search for lower electronic states. Each crystal's potential comes from a bulk run of its own. The plane waves fade out smoothly around 420 eV in r²SCAN, 330 eV in PBEsol, 570 eV in LAK and 330 eV in PBEsol+SOC. The conductance per area, G, is averaged over the electrons' energies at 300 K, with the atoms at rest, and is summed over 50 inequivalent k-points in r²SCAN, on a fixed mesh of 12×8. With G₁ and G₂ the perfect crystals' ballistic conductances, the specific resistance is 1/G − (1/G₁ + 1/G₂)/2, a formula that takes the arriving electrons' directions to be randomised. 1 fΩ m² is 10⁻¹⁵ Ω m². The junction is one boundary of the periodic cell, cut midway to the next on each side, and not relaxed again. The program's second, refined self-consistent run was left out.", "structure_found_by": "Learned potentials only proposed the structures. 2 independent searches, and one more from their best, made 1,875 trials on the learned NEP89 and PET-MAD-XS, many with annealing, that varied the grains' slide and the boundary's number of atoms. The learned PET-MAD ranked the best. r²SCAN relaxed 5 candidates, and this is the lowest that ended soundly, as the relaxation's mesh ranked them. No larger repeat was tried, and the search kept the boundary to a layer about 10 Å thick.", "tests": "These tests began from our usual meshes, which have a single layer of k-points along the normal. We tested one randomly drawn high-angle boundary in each of nine conductors, in r²SCAN. Grains about 1.7 times as thick changed the energy by at most 3%. Outside MoSi2, they changed the resistance by 4% in Cu and by under 2% in the rest. In six, 18 Å of each crystal in place of 11, and a finer sum over k-points, each changed the resistance by under 1%. MoSi2's changed by 7% with a longer slab and by 2% with a finer sum. Searches twice as long, from other seeds, changed the energy by at most 1.9% for eight boundaries in elemental metals and eight in compounds, but two of their resistances by 5 and 9%. For one boundary each in CoAl, RhAl, IrAl, NiSi and NiSi2, 22 Å of each crystal in place of 15 changed the resistance by at most 0.4%, though a crystal's potential had strayed by up to 0.5 eV. On 15 ordered grain boundaries in 11 conductors, 25 Å of each crystal in the slab changed the resistance by at most 0.5%. As a second code, SIESTA with TBtrans repeated 21 of our smaller general boundaries and faults in PBEsol, on the same structures and by the same formula. Of those, 9 had guests, and all were drawn at random. Our DFT code's whole resistance differed from SIESTA's by a median 0.9%, and by at most 19%.", "lab_check": "This method missed its lab check. As a share of what measured polycrystals show for each boundary crossed, which is itself uncertain by up to twofold, the median resistance of three to five clean general boundaries was about 110% in Al, 30% in Cu and 30% in Ni. Against less certain measurements it was about 110% in Ag, 50% in Au and 90% in Mo. In Zn the search gave too few boundaries to compare. Earlier studies by this method missed too, as real boundaries in bulk metals resisted more than the calculated ones. These energies haven't been compared with measurements.", "geometry": {"chosen": "At random, from the boundaries with unlike planes on the two sides that fit a small periodic cell, are turned by over 15° and lie over 10° from a symmetric one, leaving out those near Σ3 to Σ11. It stands for a general boundary, but isn't a draw from a real film's.", "lower grain": {"plane": "(-2 -13 5)", "along_x": "[4 -1 -1]"}, "upper grain": {"plane": "(-3 -3 2)", "along_x": "[1 -1 0]"}, "disorientation_deg": 33.6, "that_smallest_equivalent_rotation's_axis_from_the_boundary's_normal_deg": 90, "sigma": 33, "largest_strain_of_either_grain_in_the_plane_percent": 0.0, "r²SCAN_lattice_constants_A": [4.124, 4.124, 4.124]}, "doubts": ["Some of these results are doubtful; see the notes after them."], "energy_J_m2": {"r²SCAN": 0.44, "PBEsol": 0.6, "RPBE": 0.36}, "second_code": {"about": "The energy in J/m², from r²SCAN single points without spin in both programs, on the same structures and the same coarser k-points. VASP's cutoff is 600 eV.", "our DFT code": 0.426, "VASP": 0.412, "difference_percent": -3.3}, "resistance": {"r²SCAN": {"specific_resistance_fOhm_m2": 0.294, "conductance_per_fOhm_m2": 0.6924, "perfect_crystal's_ballistic_conductance_per_fOhm_m2": {"lower grain": 0.887, "upper grain": 0.853}, "percent_of_channels_reflected": {"lower grain": 21.9, "upper grain": 18.9}, "percent_that_must_reflect_for_want_of_a_channel_at_the_same_wavevector_of_this_cell": {"lower grain": 5.0, "upper grain": 2.0}, "change_in_the_resistance_on_every_other_k_point_percent": 0.7}, "PBEsol": {"specific_resistance_fOhm_m2": 0.317, "conductance_per_fOhm_m2": 0.6802, "perfect_crystal's_ballistic_conductance_per_fOhm_m2": {"lower grain": 0.887, "upper grain": 0.848}, "percent_of_channels_reflected": {"lower grain": 23.3, "upper grain": 19.8}, "percent_that_must_reflect_for_want_of_a_channel_at_the_same_wavevector_of_this_cell": {"lower grain": 6.0, "upper grain": 2.0}, "change_in_the_resistance_on_every_other_k_point_percent": -3.1}, "LAK": {"specific_resistance_fOhm_m2": 0.271, "conductance_per_fOhm_m2": 0.706, "perfect_crystal's_ballistic_conductance_per_fOhm_m2": {"lower grain": 0.887, "upper grain": 0.859}, "percent_of_channels_reflected": {"lower grain": 20.4, "upper grain": 17.8}, "percent_that_must_reflect_for_want_of_a_channel_at_the_same_wavevector_of_this_cell": {"lower grain": 4.0, "upper grain": 1.0}, "change_in_the_resistance_on_every_other_k_point_percent": 1.7}, "PBEsol+SOC": {"specific_resistance_fOhm_m2": 0.351, "conductance_per_fOhm_m2": 0.665, "perfect_crystal's_ballistic_conductance_per_fOhm_m2": {"lower grain": 0.888, "upper grain": 0.848}, "percent_of_channels_reflected": {"lower grain": 25.1, "upper grain": 21.6}, "percent_that_must_reflect_for_want_of_a_channel_at_the_same_wavevector_of_this_cell": {"lower grain": 6.0, "upper grain": 2.0}, "change_in_the_resistance_on_every_other_k_point_percent": -4.7}}, "its_range_across_methods_as_percent_of_their_mean": 26.0, "resistivity_that_one_such_boundary_across_a_line_every_10_nm_would_add_uOhm_cm": {"r²SCAN": 2.94, "PBEsol": 3.17, "LAK": 2.71, "PBEsol+SOC": 3.51}, "resistance_over_that_of_a_wall_that_scatters_every_electron_at_random": {"r²SCAN": 0.26, "PBEsol": 0.27, "LAK": 0.24, "PBEsol+SOC": 0.3}, "copper_by_the_same_methods": {"of": "the same boundary", "specific_resistance_fOhm_m2": {"r²SCAN": 0.208, "PBEsol": 0.207, "LAK": 0.214}, "this_one's_over_that": {"r²SCAN": 1.4, "PBEsol": 1.5, "LAK": 1.3}}, "another_form_of_this_boundary": {"about": "In r²SCAN, the highest form on which one of the searches ended, as the relaxation's mesh ranked them.", "energy_J_m2": 0.45, "specific_resistance_fOhm_m2": 0.275}, "the_boundary": {"about": "In r²SCAN, against the perfect crystal with as many atoms. An atom is disturbed if its dozen or so nearest neighbours lie, as a root mean square, over 0.29 Å from their places on either side.", "repeat's_area_A2": 119.7, "excess_volume_A3_per_A2": 0.38, "disturbed_atoms_per_nm2": 32.6, "thickness_of_their_layer_A": 6.0, "change_in_pairs_within_3.52_A_per_nm2": {"Au–Au": -18.4}, "shortest_distances_A": {"Au–Au": {"here": 2.68, "in_the_bulk": 2.92}}, "roomiest_hole's_distance_to_its_atoms_A": {"here": 2.32, "in_the_bulk": 2.06}}, "structure": {"repeat_in_the_plane_A": [[8.7493, 0.0, 0.0], [0.0, 13.6794, 0.0]], "lower_crystal": {"fills_the_heights_below_A": 0.0, "vectors_A": [[-8.7493, 0.0, 0.0], [0.0, -13.6794, 0.0], [3.4025, -3.7307, 0.1466]], "atoms_A": [["Au", 7.048, 8.705, -0.073]]}, "atoms_between_A": [["Au", 1.695, 4.987, 0.129], ["Au", 5.111, 1.276, 0.26], ["Au", 8.503, 11.167, 0.298], ["Au", 3.155, 7.458, 0.507], ["Au", 6.561, 3.755, 0.722], ["Au", 1.213, 0.007, 0.825], ["Au", 4.626, 9.919, 0.9], ["Au", 8.025, 6.198, 1.104], ["Au", 2.672, 2.517, 1.32], ["Au", 6.072, 12.43, 1.32], ["Au", 0.718, 8.681, 1.542], ["Au", 4.121, 4.963, 1.752], ["Au", 7.536, 1.265, 1.84], ["Au", 2.182, 11.147, 1.881], ["Au", 5.58, 7.428, 2.088], ["Au", 3.672, 0.024, 2.36], ["Au", 0.246, 3.736, 2.378], ["Au", 7.05, 9.942, 2.493], ["Au", 1.7, 6.189, 2.754], ["Au", 8.459, 12.437, 2.936], ["Au", 5.108, 2.515, 2.952], ["Au", 3.145, 8.702, 3.117], ["Au", 6.563, 4.922, 3.367], ["Au", 1.202, 1.273, 3.482], ["Au", 4.664, 11.217, 3.528], ["Au", 7.953, 7.427, 3.701], ["Au", 6.079, 13.625, 3.978], ["Au", 2.68, 3.753, 4.043], ["Au", 0.644, 10.018, 4.165], ["Au", 4.177, 6.235, 4.367], ["Au", 2.18, 12.442, 4.367], ["Au", 7.501, 2.464, 4.578], ["Au", 5.569, 8.686, 4.652], ["Au", 3.702, 1.265, 5.06], ["Au", 0.185, 4.877, 5.081], ["Au", 1.534, 7.596, 5.204], ["Au", 7.008, 11.208, 5.252], ["Au", 3.159, 10.149, 5.629], ["Au", 8.541, 13.523, 5.701], ["Au", 5.112, 3.656, 5.783], ["Au", 6.576, 6.179, 5.924], ["Au", 1.166, 2.317, 6.141], ["Au", 2.566, 5.389, 6.427], ["Au", 7.862, 8.845, 6.45], ["Au", 6.105, 0.969, 6.522], ["Au", 4.908, 12.072, 6.816], ["Au", 2.374, 13.379, 6.882], ["Au", 0.758, 11.026, 6.949], ["Au", 5.214, 9.295, 7.283], ["Au", 0.043, 6.588, 7.616], ["Au", 2.352, 8.445, 7.647], ["Au", 4.65, 6.646, 7.805], ["Au", 6.723, 4.271, 8.07], ["Au", 0.888, 4.092, 8.275], ["Au", 3.864, 4.022, 8.354], ["Au", 8.085, 1.712, 8.427], ["Au", 2.269, 1.715, 8.78], ["Au", 6.643, 12.917, 8.909], ["Au", 5.206, 1.702, 8.94], ["Au", 0.711, 12.953, 9.104], ["Au", 3.732, 12.957, 9.262], ["Au", 8.05, 10.458, 9.327], ["Au", 6.703, 7.978, 9.358], ["Au", 2.221, 10.543, 9.496], ["Au", 5.187, 10.544, 9.669], ["Au", 0.794, 8.04, 9.943], ["Au", 3.758, 8.086, 10.048], ["Au", 8.108, 5.59, 10.278], ["Au", 2.306, 5.568, 10.338], ["Au", 5.233, 5.592, 10.404], ["Au", 6.696, 3.133, 10.84], ["Au", 0.802, 3.063, 10.902], ["Au", 3.73, 3.049, 11.002], ["Au", 8.044, 0.604, 11.219], ["Au", 2.232, 0.549, 11.384], ["Au", 5.177, 0.537, 11.481], ["Au", 6.666, 11.785, 11.719], ["Au", 0.774, 11.755, 11.72], ["Au", 3.709, 11.733, 11.839], ["Au", 8.05, 9.275, 12.043], ["Au", 2.243, 9.28, 12.16], ["Au", 5.205, 9.253, 12.214], ["Au", 6.663, 6.821, 12.516], ["Au", 0.803, 6.791, 12.55], ["Au", 3.732, 6.774, 12.608], ["Au", 8.095, 4.356, 13.035], ["Au", 5.205, 4.33, 13.083], ["Au", 2.263, 4.335, 13.083], ["Au", 0.79, 1.852, 13.501], ["Au", 6.648, 1.861, 13.52], ["Au", 3.715, 1.845, 13.607], ["Au", 8.083, 13.049, 13.892], ["Au", 2.258, 13.016, 13.967], ["Au", 5.183, 12.997, 14.033], ["Au", 0.793, 10.52, 14.315], ["Au", 6.645, 10.514, 14.35], ["Au", 3.72, 10.501, 14.419], ["Au", 8.084, 8.035, 14.739], ["Au", 2.268, 8.018, 14.77], ["Au", 5.188, 8.011, 14.813], ["Au", 0.794, 5.571, 15.239], ["Au", 6.636, 5.558, 15.258], ["Au", 3.729, 5.545, 15.278]], "upper_crystal": {"fills_the_heights_above_A": 15.478, "vectors_A": [[-2.9164, 0.0, 0.0], [0.0, -13.6794, 0.0], [1.4582, -2.4872, 0.4397]], "atoms_A": [["Au", -2.113, 5.558, 15.258]]}}, "notes_on_the_results": {"doubts": ["In r²SCAN another form, within 0.01 J/m² of this one, resists 6% less."]}, "run_times": ["r²SCAN relaxation of the bulk, in our DFT code (1 atoms): 7 s on 16 vCPUs (AMD EPYC).", "search for the boundary's low forms, on the learned potentials NEP89, PET-MAD-XS and PET-MAD, 3 runs: 1,898 to 1,914 s each on 32 vCPUs (AMD EPYC, Intel Xeon).", "r²SCAN relaxation of a form of the boundary, in our DFT code, 5 runs (203 to 210 atoms): 39 to 57 s each on one H100.", "r²SCAN single points of the grains' perfect crystals, in our DFT code (1 atoms): 25 s on 16 vCPUs (Intel Xeon).", "r²SCAN single point of the bicrystal, in our DFT code, 2 runs (203 to 210 atoms): 124 to 158 s each on one H100.", "r²SCAN single points of the grains' perfect crystals, in our DFT code (1 atoms): 14 s on one H100.", "PBEsol relaxation of the bulk, in our DFT code (1 atoms): 6 s on one H200.", "PBEsol single point of the bicrystal, in our DFT code (203 atoms): 222 s on one H100.", "PBEsol single points of the grains' perfect crystals, in our DFT code (1 atoms): 17 s on one H100.", "RPBE relaxation of the bulk, in our DFT code (1 atoms): 7 s on one H200.", "RPBE single point of the bicrystal, in our DFT code (203 atoms): 69 s on one H100.", "RPBE single points of the grains' perfect crystals, in our DFT code (1 atoms): 13 s on one H100.", "r²SCAN transmission in our DFT code, 2 runs (307 to 309 atoms): 199 to 200 s each on one H100.", "PBEsol transmission in our DFT code (307 atoms): 160 s on one H100.", "LAK transmission in our DFT code (307 atoms): 574 s on one H100.", "PBEsol+SOC transmission in our DFT code (307 atoms): 1,299 s on one H100."]}